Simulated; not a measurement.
{"formula": "Mg3Rh", "space_group": "P6_3cm", "property": "orbital make-up of the electronic states", "method": {"name": "r²SCAN, with Löwdin's projections of the states", "program": "our DFT code", "known_error": "In our tests on 61 crystals, our DFT code and VASP agreed within 0.05 eV on a centre and 1 point on a share nine times in ten, but another choice of orbitals often changes a share by 10 to 60% of itself, and typically moves a centre by 0.1 eV, or by 0.3 for an early metal's d and 0.7 for a metal's p."}, "notes": ["Our DFT code projects the states on free atoms' orbitals, made orthogonal by Löwdin's method, and our own script averages over energy, so counts and shares are approximate.", "A shell's centre is the mean energy of the middle 80% of its filled states, over all its element's atoms, and its marks are the means around their 10% and 90% points. Its count includes its share of the bonds, so a formally empty shell has one too.", "Energies are from the Fermi level, and states are counted down to −12 eV. A shell may have gaps between its marks, so its centre is a mean and needn't be a level. Weight in a distant band can pull a mark far out, and the centre too.", "Densities of states are of both spins, and are converged to about 5%, except beside narrow peaks and in dips. Those at the Fermi level are averaged over about 0.1 eV, so beside a steep edge they take in its tail."], "caution": "Some of these results are doubtful; see the notes after them.", "structure": {"cell": {"a": 7.902, "c": 8.185}, "sites": [["Mg", "2a", 0, 0, 0], ["Mg", "4b", "1/3", "2/3", 0.1147], ["Mg", "6c", 0.2845, 0, 0.2392], ["Mg", "6c", 0.3743, 0, 0.8978], ["Rh", "6c", 0.3277, 0, 0.5694]], "relaxed_in": "r²SCAN", "starting_structure": "a measured one from the Crystallography Open Database"}, "values": {"filled_shells": {"Rh 4d": {"electrons_per_atom": 9.1, "centre_eV": -2.11, "lower_mark_eV": -3.1, "upper_mark_eV": -1.3}}, "states_at_the_fermi_level_per_eV_per_atom": 0.41, "mean_states_per_eV_per_atom_in_ranges_from_the_fermi_level": {"−1.5 to 0 eV": 0.42, "−0.3 to 0 eV": 0.39, "0 to 0.3 eV": 0.39, "0 to 1.5 eV": 0.38}, "shares_at_the_fermi_level_percent": {"Rh 4d": 22, "the rest": 78}, "states_at_the_fermi_level_per_eV_per_atom_of_its_element": {"Rh 4d": 0.36}}, "ground_state": {"method": "r²SCAN", "program": "our DFT code", "energy_above_hull_meV_per_atom": 4, "magnetic_order": "none"}, "notes_on_the_results": {"notes": ["Within 1.5 eV of the Fermi level the density of states, per eV and atom and averaged over about 0.1 eV, is highest (0.87) at the lower end of that range. Within 1.5 eV of the Fermi level it is lowest (0.27) at −1.05 eV.", "The rest of the states lies in shells that aren't named, such as most elements' outer s, or in no orbital, as between the atoms. At the Fermi level it is so large that the named shells are a poor description. Most metals' empty p shells aren't projected on, so their neighbours' counts and shares take in part of that weight."]}, "run_times": {"this_property": ["Our DFT code, r²SCAN single point with density of states (24 atoms, 5×5×5 k-mesh, 800-point k-mesh for the density of states): 55 s on 16 vCPUs (AMD EPYC)."]}}